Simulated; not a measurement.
{"subject": "Diffusion of Al along the Σ19 (116)[1-10] symmetric tilt boundary of Mo (bcc)", "series": ["Solutes and the host's own atoms diffusing along the Σ19 (116)[1-10] symmetric tilt boundary of Mo (bcc), in which the moving element changes", "Diffusion of Al along grain boundaries of Mo (bcc), in which the boundary changes", "Diffusion of Al along the Σ19 (116)[1-10] symmetric tilt boundary of metals, in which the host changes"], "method": "Plane-wave PAW r²SCAN, at a cutoff of 450 eV, with no spin–orbit coupling, zero-point energy, tunnelling or entropy. The periodic cell has 108 sites and one defect, 8.2 Å from its images. Its size is fixed, as are the atoms at its second boundary, 14.1 Å away. The perfect crystal's cell has 128 sites, and meshes that are about as dense. A learned potential proposed the defect's forms and the hops between them, some of several atoms at once, within about 4.5 Å of the boundary. An optimiser of ours then relaxed on r²SCAN's forces the forms that might be lowest, and the forms and saddles of the lowest routes, aiming at 0.03 eV/Å, on 6 k-points and with a Gaussian smearing of 0.25 eV. Those runs had no spin. It passed by those of the host's hops that the potential, corrected by the case's DFT results, put about 0.3 eV or more under their route's top. For some lesser hop it found only a path that stays under the route's top, and no saddle. Hops in which atoms pass from site to site in a ring round the cell were left out. Each relaxed hop was traced from end to end, in steps that move no atom by more than about 1 Å, so a short one may have no points but its ends and its top. No frequencies were calculated. Each energy is a single point on 32 k-points, with a search for lower electronic states, extrapolated from a smearing of 0.15 eV. There the program solves a few k-points and interpolates to the rest, and the search's trials take a coarser mesh. The other methods are such single points on r²SCAN's deciding structures, on 32 k-points, scaled to their own volume of Mo: PBEsol (300 eV, lengths × 0.9932) and RPBE (300 eV, lengths × 1.008). Lengths, charges and moments are r²SCAN's. A route is a chain of hops that carries Al on without end, at least partly along the named direction, and its migration barrier is its highest point over that defect's lowest form. A guest and its vacancy or extra atom travel together, within about half the cell's width, so routes on which they part are left out. Each activation energy counts from the lowest state in its own cell, so where the boundary binds the mover it can have a higher one than the crystal and still carry more. An activation energy adds the cost of forming that defect from the lowest state of Al in the same cell, with the host's atoms taken from or given to the perfect crystal.", "known_errors": "In random cases without a gap, a second search, twice as hard and on another potential, changed the easiest direction's value by 0.03 eV on average (2% of the mean value), and by over 0.1 eV in 4 of 32, and the other direction's by 0.02 eV on average (1% of the mean value), and by over 0.1 eV in 3 of 32. In tests, mostly of metals' grain boundaries, a new search in a cell of about twice the area changed the easiest direction's value by 0.15 eV on average (8% of the mean value), and by over 0.1 eV in 7 of 12, and the other direction's by 0.13 eV on average (6% of the mean value), and by over 0.1 eV in 3 of 11. One ordered boundary or interface at 0 K isn't a real one, which is more disordered and has many routes.", "lab_check": "This sort missed its lab check, of activation energies in metals. Differences between guests in one metal were off by 0.41 eV, or 148% of their measured size. Differences between metals' self-diffusion were off by 0.50 eV, or 54% of their measured size. Most guests' measurements are of the triple product, which includes segregation, and were compared with the route's top over the guest in the perfect crystal. The median of three of our higher-energy boundaries stood for a polycrystal. Each was taken in its easiest direction, though a real polycrystal needs the harder ones too.", "clean_boundary": {"method": "r²SCAN", "crystal": "bcc", "sigma": 19, "disorientation_deg": 26.53, "energy_J_m2": 2.155, "excess_volume_A": 0.3, "work_of_separation_J_m2": 4.65, "roomiest_hole_radius_A": 2.23, "roomiest_hole_radius_in_the_bulk_A": 1.76, "repeat_in_coincidence_cells": 1, "found_by": "A search of 2,052 trials on interatomic potentials, ranked by the learned PET-MAD, varied the grains' slide, the boundary's number of atoms and its repeat, at the crystal's composition. r²SCAN relaxed the lowest candidates, and this is the lowest of those that ended soundly, or the simplest that ties with it. Another form lies within 3% of its energy."}, "doubts": ["Some of these results are doubtful; see the notes after them."], "in_the_perfect_crystal": [{"defect": "Al on a site", "searched": {"PET-MAD": {"starts": 5, "forms": 1}, "r²SCAN": {"forms": 1}}, "forms": [{"form": "A", "Al": {"neighbours_A": {"Mo": [2.76, 2.76, 2.76, 2.76, 2.76, 2.76, 2.76, 2.76, 3.11, 3.11, 3.11, 3.11, 3.11, 3.11]}, "next_atom_beyond_those_A": 4.46, "Voronoi_volume_A3": 15.9, "from_the_nearest_Mo_site_A": 0.0, "Bader_charge_e": 1.03}, "over_the_lowest_form_eV": {"r²SCAN": 0.0}}], "lowest_form_over_the_lowest_state_of_Al_here_eV": {"r²SCAN": 0.0, "PBEsol": 0.0, "RPBE": 0.0}}, {"defect": "Al in place of Mo, with one Mo vacancy", "searched": {"PET-MAD": {"starts": 25, "forms": 7, "paths": 24}, "r²SCAN": {"forms": 8, "paths": 5, "further_tops_looked_at": 4}}, "forms": [{"form": "A", "Al": {"neighbours_A": {"Mo": [2.73, 2.73, 2.73, 2.78, 2.78, 2.78, 2.86, 3.03, 3.03, 3.03, 3.18, 3.18, 3.18]}, "next_atom_beyond_those_A": 4.33, "Voronoi_volume_A3": 17.6, "from_the_nearest_Mo_site_A": 0.13, "Bader_charge_e": 0.94}, "emptiest_Mo_site_before_it_was_emptied": {"neighbours_A": {"Mo": [2.73, 2.73, 2.73, 2.73, 2.73, 2.73, 2.73, 2.73, 3.15, 3.15, 3.15, 3.15, 3.15, 3.15]}, "next_atom_beyond_those_A": 4.46, "Voronoi_volume_A3": 15.6}, "nearest_atom_to_that_site_now_A": 2.6, "Al_to_that_A": 2.6, "over_the_lowest_form_eV": {"r²SCAN": 0.0}}, {"form": "B", "Al": {"neighbours_A": {"Mo": [2.76, 2.76, 2.76, 2.76, 2.76, 2.76, 2.76, 2.77, 3.11, 3.11, 3.11, 3.11, 3.11, 3.11]}, "next_atom_beyond_those_A": 4.46, "Voronoi_volume_A3": 15.9, "from_the_nearest_Mo_site_A": 0.01, "Bader_charge_e": 1.02}, "emptiest_Mo_site_before_it_was_emptied": {"neighbours_A": {"Mo": [2.73, 2.73, 2.73, 2.73, 2.73, 2.73, 2.73, 2.73, 3.15, 3.15, 3.15, 3.15, 3.15, 3.15]}, "next_atom_beyond_those_A": 4.46, "Voronoi_volume_A3": 15.6}, "nearest_atom_to_that_site_now_A": 2.7, "Al_to_that_A": 5.22, "over_the_lowest_form_eV": {"r²SCAN": 0.08}}, {"form": "C", "Al": {"neighbours_A": {"Mo": [2.75, 2.76, 2.76, 2.76, 2.76, 2.76, 2.76, 2.76, 3.1, 3.1, 3.1, 3.1, 3.11]}, "next_atom_beyond_those_A": 4.44, "Voronoi_volume_A3": 16.2, "from_the_nearest_Mo_site_A": 0.0, "Bader_charge_e": 0.92}, "emptiest_Mo_site_before_it_was_emptied": {"neighbours_A": {"Mo": [2.73, 2.73, 2.73, 2.73, 2.73, 2.73, 2.73, 2.73, 3.15, 3.15, 3.15, 3.15, 3.15, 3.15]}, "next_atom_beyond_those_A": 4.46, "Voronoi_volume_A3": 15.6}, "nearest_atom_to_that_site_now_A": 2.71, "Al_to_that_A": 3.15, "over_the_lowest_form_eV": {"r²SCAN": 0.32}}], "lowest_form_over_the_lowest_state_of_Al_here_eV": {"r²SCAN": 2.97, "PBEsol": 2.89, "RPBE": 2.67}, "main_hops": [{"hop": 1, "between_forms": ["A", "A"], "atoms_that_move_A": [["Al", 2.47]], "Al_at_the_top": {"neighbours_A": {"Mo": [2.66, 2.66, 2.66, 2.66, 2.66, 2.66]}, "next_atom_beyond_those_A": 3.39, "Voronoi_volume_A3": 19.4, "Bader_charge_e": 1.1}, "top_over_its_two_ends_eV": {"r²SCAN": [0.77, 0.77]}, "top_over_the_lowest_form_eV": {"r²SCAN": 0.77}}, {"hop": 2, "between_forms": ["A", "C"], "atoms_that_move_A": [["Mo", 2.68]], "Mo_at_the_top": {"neighbours_A": {"Mo": [2.64, 2.65, 2.66, 2.69, 2.69], "Al": [2.7]}, "next_atom_beyond_those_A": 3.28, "Voronoi_volume_A3": 19.2, "Bader_charge_e": -0.08}, "top_over_its_two_ends_eV": {"r²SCAN": [1.48, 1.16]}, "top_over_the_lowest_form_eV": {"r²SCAN": 1.48}}], "lowest_route_in_any_direction": {"hops_in_a_repeat": 5, "repeat_A": 2.74, "highest_hop": 2, "migration_barrier_eV": {"r²SCAN": 1.48, "PBEsol": 1.38, "RPBE": 1.31}}}, {"defect": "Al as an interstitial, or on a site beside an interstitial Mo atom", "not_calculated": "The learned potential put this defect's forms, and any routes that it found, over 1 eV above another's."}], "at_the_boundary": [{"defect": "Al on a site", "searched": {"PET-MAD": {"starts": 33, "forms": 17}, "r²SCAN": {"forms": 2}}, "forms": [{"form": "A", "Al": {"height_A": 0.51, "neighbours_A": {"Mo": [2.57, 2.59, 2.62, 2.62, 2.62, 2.64, 2.64, 2.76, 2.79, 3.06, 3.06]}, "next_atom_beyond_those_A": 4.14, "Voronoi_volume_A3": 14.4, "from_the_nearest_Mo_site_A": 0.03, "Bader_charge_e": 1.17}, "over_the_lowest_form_eV": {"r²SCAN": 0.0}}], "lowest_form_over_the_lowest_state_of_Al_here_eV": {"r²SCAN": 0.0, "PBEsol": 0.0, "RPBE": 0.0}}, {"defect": "Al in place of Mo, with one Mo vacancy", "searched": {"PET-MAD": {"starts": 292, "forms": 282, "paths": 1080}, "r²SCAN": {"forms": 25, "paths": 14, "further_tops_looked_at": 25}}, "forms": [{"form": "A", "Al": {"height_A": 0.51, "neighbours_A": {"Mo": [2.57, 2.58, 2.62, 2.62, 2.64, 2.64, 2.65, 2.69, 2.72, 3.07, 3.07]}, "next_atom_beyond_those_A": 4.03, "Voronoi_volume_A3": 14.2, "from_the_nearest_Mo_site_A": 0.06, "Bader_charge_e": 1.23}, "emptiest_Mo_site_before_it_was_emptied": {"height_A": 0.49, "neighbours_A": {"Mo": [2.55, 2.56, 2.62, 2.63, 2.63, 2.65, 2.65, 2.83, 2.92, 3.11, 3.11]}, "next_atom_beyond_those_A": 4.13, "Voronoi_volume_A3": 14.7}, "nearest_atom_to_that_site_now_A": 2.38, "Al_to_that_A": 4.46, "over_the_lowest_form_eV": {"r²SCAN": 0.0}}, {"form": "B", "Al": {"height_A": 0.35, "neighbours_A": {"Mo": [2.53, 2.59, 2.6, 2.62, 2.62, 2.64, 2.82, 2.86, 2.95]}, "next_atom_beyond_those_A": 3.22, "Voronoi_volume_A3": 15.7, "from_the_nearest_Mo_site_A": 0.22, "Bader_charge_e": 1.13}, "emptiest_Mo_site_before_it_was_emptied": {"height_A": 0.89, "neighbours_A": {"Mo": [2.59, 2.62, 2.63, 2.63, 2.64, 2.64, 2.76, 2.81, 2.97, 3.21, 3.21]}, "next_atom_beyond_those_A": 3.73, "Voronoi_volume_A3": 15.7}, "nearest_atom_to_that_site_now_A": 2.2, "Al_to_that_A": 2.42, "host_atoms_well_off_their_sites": 1, "over_the_lowest_form_eV": {"r²SCAN": 0.46}}, {"form": "C", "Al": {"height_A": 0.82, "neighbours_A": {"Mo": [2.54, 2.59, 2.59, 2.64, 2.65, 2.66, 2.82, 2.88, 2.94]}, "next_atom_beyond_those_A": 3.24, "Voronoi_volume_A3": 16.0, "from_the_nearest_Mo_site_A": 0.21, "Bader_charge_e": 1.14}, "emptiest_Mo_site_before_it_was_emptied": {"height_A": 0.49, "neighbours_A": {"Mo": [2.55, 2.56, 2.62, 2.63, 2.63, 2.65, 2.65, 2.83, 2.92, 3.11, 3.11]}, "next_atom_beyond_those_A": 4.13, "Voronoi_volume_A3": 14.7}, "nearest_atom_to_that_site_now_A": 2.3, "Al_to_that_A": 2.44, "over_the_lowest_form_eV": {"r²SCAN": 0.51}}, {"form": "D", "Al": {"height_A": 0.97, "neighbours_A": {"Mo": [2.88, 2.99, 2.99, 2.99, 3.06, 3.07, 3.19, 3.19, 3.2, 3.2, 3.31, 3.31, 3.33, 3.33, 3.59]}, "next_atom_beyond_those_A": 3.88, "Voronoi_volume_A3": 21.1, "from_the_nearest_Mo_site_A": 0.77, "Bader_charge_e": 0.6}, "emptiest_Mo_site_before_it_was_emptied": {"height_A": 0.89, "neighbours_A": {"Mo": [2.59, 2.62, 2.63, 2.63, 2.64, 2.64, 2.76, 2.81, 2.97, 3.21, 3.21]}, "next_atom_beyond_those_A": 3.73, "Voronoi_volume_A3": 15.7}, "nearest_atom_to_that_site_now_A": 2.08, "Al_to_that_A": 2.08, "over_the_lowest_form_eV": {"r²SCAN": 0.58}}, {"form": "E", "Al": {"height_A": 0.58, "neighbours_A": {"Mo": [2.44, 2.47, 2.47, 2.56, 2.56, 2.64, 2.65, 2.69, 2.95, 2.95]}, "next_atom_beyond_those_A": 4.05, "Voronoi_volume_A3": 13.4, "from_the_nearest_Mo_site_A": 0.11}, "emptiest_Mo_site_before_it_was_emptied": {"height_A": 2.27, "neighbours_A": {"Mo": [2.64, 2.64, 2.64, 2.68, 2.71, 2.71, 2.83, 2.92, 3.07, 3.17, 3.17, 3.19, 3.19]}, "next_atom_beyond_those_A": 3.83, "Voronoi_volume_A3": 16.2}, "nearest_atom_to_that_site_now_A": 1.76, "Al_to_that_A": 2.91, "host_atoms_well_off_their_sites": 2, "over_the_lowest_form_eV": {"r²SCAN": 1.16}}, {"form": "F", "Al": {"height_A": 1.03, "neighbours_A": {"Mo": [2.55, 2.61, 2.61, 2.62, 2.63, 2.63, 2.66, 2.75, 2.79, 3.01]}, "next_atom_beyond_those_A": 4.07, "Voronoi_volume_A3": 14.6, "from_the_nearest_Mo_site_A": 0.31, "Bader_charge_e": 1.1}, "emptiest_Mo_site_before_it_was_emptied": {"height_A": 1.06, "neighbours_A": {"Mo": [2.56, 2.7, 2.73, 2.73, 2.78, 2.78, 2.92, 3.07, 3.07, 3.09, 3.21, 3.21, 3.24, 3.27]}, "next_atom_beyond_those_A": 4.38, "Voronoi_volume_A3": 16.5}, "nearest_atom_to_that_site_now_A": 2.63, "Al_to_that_A": 3.03, "host_atoms_well_off_their_sites": 2, "over_the_lowest_form_eV": {"r²SCAN": 2.48}}], "main_hops": [{"hop": 1, "between_forms": ["B", "C"], "atoms_that_move_A": [["Al", 2.23]], "Al_at_the_top": {"height_A": 0.26, "neighbours_A": {"Mo": [2.44, 2.44, 2.64, 2.66, 2.85, 2.87, 2.99]}, "next_atom_beyond_those_A": 3.1, "Voronoi_volume_A3": 16.9}, "top_over_its_two_ends_eV": {"r²SCAN": [0.52, 0.47]}, "top_over_the_lowest_form_eV": {"r²SCAN": 0.98}}, {"hop": 2, "between_forms": ["E", "B"], "atoms_that_move_A": [["Mo", 1.72], ["Mo", 0.88]], "Mo_at_the_top": {"height_A": 1.76, "neighbours_A": {"Mo": [2.45, 2.65, 2.67, 2.83, 2.9, 2.99, 3.09], "Al": [2.5]}, "next_atom_beyond_those_A": 3.48, "Voronoi_volume_A3": 17.8, "Bader_charge_e": -0.27}, "top_over_its_two_ends_eV": {"r²SCAN": [0.27, 0.98]}, "top_over_the_lowest_form_eV": {"r²SCAN": 1.44}}, {"hop": 3, "between_forms": ["C", "F"], "atoms_that_move_A": [["Mo", 2.55], ["Mo", 0.82]], "Mo_at_the_top": {"height_A": 0.32, "neighbours_A": {"Mo": [2.6, 2.61, 2.61, 2.62, 2.66, 2.67], "Al": [2.61]}, "next_atom_beyond_those_A": 2.97, "Voronoi_volume_A3": 16.8, "Bader_charge_e": -0.29}, "top_over_its_two_ends_eV": {"r²SCAN": [2.06, 0.1]}, "top_over_the_lowest_form_eV": {"r²SCAN": 2.57}}, {"hop": 4, "between_forms": ["F", "one that isn't listed"], "atoms_that_move_A": [["Mo", 2.58], ["Mo", 1.66]], "Mo_at_the_top": {"height_A": 1.81, "neighbours_A": {"Mo": [2.69, 2.7, 2.72, 2.73, 2.73, 2.93, 3.06]}, "next_atom_beyond_those_A": 3.48, "Voronoi_volume_A3": 20.4, "Bader_charge_e": 0.09}, "top_over_the_lowest_form_eV": {"r²SCAN": 2.65}}, {"hop": 5, "between_forms": ["D", "F"], "atoms_that_move_A": [["Mo", 3.03], ["Al", 2.35], ["Mo", 0.94]], "Al_at_the_top": {"height_A": 0.64, "neighbours_A": {"Mo": [2.62, 2.63, 2.67, 2.75, 2.82, 2.85, 2.93, 2.96, 3.02, 3.05]}, "next_atom_beyond_those_A": 3.55, "Voronoi_volume_A3": 17.5, "Bader_charge_e": 1.05}, "top_over_its_two_ends_eV": {"r²SCAN": [2.09, 0.19]}, "top_over_the_lowest_form_eV": {"r²SCAN": 2.67}}], "lowest_route_along_[1-10]": {"hops_in_a_repeat": 6, "repeat_A": {"[1-10]": 4.46, "[33-1]": 0.0}, "highest_hop": 2, "migration_barrier_eV": {"r²SCAN": 1.44, "PBEsol": 1.36, "RPBE": 1.32}}, "lowest_route_along_[33-1]": {"hops_in_a_repeat": 24, "repeat_A": {"[1-10]": 0.0, "[33-1]": 6.87}, "highest_hop": 5, "migration_barrier_eV": {"r²SCAN": 2.67, "PBEsol": 2.63, "RPBE": 2.43}}}, {"defect": "Al as an interstitial, or on a site beside an interstitial Mo atom", "searched": {"PET-MAD": {"starts": 233, "forms": 113, "paths": 846}, "r²SCAN": {"forms": 18, "paths": 4, "further_tops_looked_at": 20}}, "forms": [{"form": "A", "Al": {"height_A": 0.53, "neighbours_A": {"Mo": [2.59, 2.61, 2.64, 2.64, 2.64, 2.64, 2.68, 2.86, 2.88, 2.98, 2.98]}, "next_atom_beyond_those_A": 4.13, "Voronoi_volume_A3": 14.7, "from_the_nearest_Mo_site_A": 0.11}, "Mo_atom_farthest_off_a_site": {"height_A": 0.55, "neighbours_A": {"Mo": [2.46, 2.55, 2.55, 2.56, 2.73, 2.8, 2.83, 3.08, 3.09]}, "next_atom_beyond_those_A": 3.25, "Voronoi_volume_A3": 16.1, "from_the_nearest_Mo_site_A": 1.32}, "Al_to_that_A": 4.13, "host_atoms_well_off_their_sites": 3, "over_the_lowest_form_eV": {"r²SCAN": 0.0}}, {"form": "B", "Al": {"height_A": 0.99, "neighbours_A": {"Mo": [2.59, 2.63, 2.63, 2.63, 2.65, 2.65, 2.7, 2.84, 2.88, 2.99, 2.99]}, "next_atom_beyond_those_A": 4.12, "Voronoi_volume_A3": 14.8, "from_the_nearest_Mo_site_A": 0.32}, "Mo_atom_farthest_off_a_site": {"height_A": 0.99, "neighbours_A": {"Mo": [2.46, 2.53, 2.56, 2.58, 2.72, 2.79, 2.84, 3.03]}, "next_atom_beyond_those_A": 3.15, "Voronoi_volume_A3": 16.1, "from_the_nearest_Mo_site_A": 1.4}, "Al_to_that_A": 4.12, "host_atoms_well_off_their_sites": 2, "over_the_lowest_form_eV": {"r²SCAN": 0.26}}, {"form": "C", "Al": {"height_A": 0.38, "neighbours_A": {"Mo": [2.43, 2.49, 2.53, 2.56, 2.57, 2.58, 2.59, 3.04, 3.09]}, "next_atom_beyond_those_A": 3.7, "Voronoi_volume_A3": 14.8, "from_the_nearest_Mo_site_A": 2.07}, "over_the_lowest_form_eV": {"r²SCAN": 0.87}}, {"form": "D", "Al": {"height_A": 0.84, "neighbours_A": {"Mo": [2.41, 2.47, 2.55, 2.58, 2.59, 2.6, 2.61, 3.01, 3.06]}, "next_atom_beyond_those_A": 3.59, "Voronoi_volume_A3": 14.9, "from_the_nearest_Mo_site_A": 1.9}, "over_the_lowest_form_eV": {"r²SCAN": 0.96}}, {"form": "E", "Al": {"height_A": 0.32, "neighbours_A": {"Mo": [2.41, 2.47, 2.55, 2.56, 2.58, 2.6, 2.63, 3.0, 3.02]}, "next_atom_beyond_those_A": 3.61, "Voronoi_volume_A3": 14.9, "from_the_nearest_Mo_site_A": 2.0}, "host_atoms_well_off_their_sites": 1, "over_the_lowest_form_eV": {"r²SCAN": 1.38}}], "main_hops": [{"hop": 1, "between_forms": ["C", "D"], "atoms_that_move_A": [["Al", 2.61]], "Al_at_the_top": {"height_A": 0.29, "neighbours_A": {"Mo": [2.36, 2.37]}, "next_atom_beyond_those_A": 2.62, "Voronoi_volume_A3": 15.7, "Bader_charge_e": 1.31}, "top_over_its_two_ends_eV": {"r²SCAN": [0.35, 0.26]}, "top_over_the_lowest_form_eV": {"r²SCAN": 1.21}}, {"hop": 2, "between_forms": ["one that isn't listed", "one that isn't listed"], "atoms_that_move_A": [["Mo", 2.26], ["Mo", 2.18], ["Al", 1.91]], "Al_at_the_top": {"height_A": 2.1, "neighbours_A": {"Mo": [2.42, 2.51, 2.57, 2.58, 2.65, 2.73, 2.75, 2.77, 3.03, 3.15, 3.17]}, "next_atom_beyond_those_A": 3.88, "Voronoi_volume_A3": 14.7, "Bader_charge_e": 1.17}, "top_over_the_lowest_form_eV": {"r²SCAN": 2.84}}, {"hop": 3, "between_forms": ["B", "E"], "atoms_that_move_A": [["Mo", 2.69], ["Mo", 2.63], ["Al", 2.62], ["Mo", 1.3]], "Al_at_the_top": {"height_A": 0.12, "neighbours_A": {"Mo": [2.43, 2.45, 2.64, 2.67, 2.69, 2.76, 2.86, 2.92, 2.92, 2.98]}, "next_atom_beyond_those_A": 3.28, "Voronoi_volume_A3": 15.1, "Bader_charge_e": 1.28}, "top_over_its_two_ends_eV": {"r²SCAN": [2.66, 1.54]}, "top_over_the_lowest_form_eV": {"r²SCAN": 2.92}}], "lowest_route_along_[1-10]": {"hops_in_a_repeat": 2, "repeat_A": {"[1-10]": 4.46, "[33-1]": 0.0}, "highest_hop": 1, "migration_barrier_eV": {"r²SCAN": 1.21, "PBEsol": 1.23, "RPBE": 1.17}}, "lowest_route_along_[33-1]": {"hops_in_a_repeat": 11, "repeat_A": {"[1-10]": 4.46, "[33-1]": 6.87}, "highest_hop": 3, "migration_barrier_eV": {"r²SCAN": 2.92, "PBEsol": 2.83, "RPBE": 2.78}}}], "result": {"in the perfect crystal": {"carried_in_r²SCAN_by": "Al in place of Mo, with one Mo vacancy", "activation_energy_eV": {"r²SCAN": 4.45, "PBEsol": 4.27, "RPBE": 3.99}}, "along [1-10]": {"carried_in_r²SCAN_by": "Al as an interstitial, or on a site beside an interstitial Mo atom", "activation_energy_eV": {"r²SCAN": 1.52, "PBEsol": 1.46, "RPBE": 1.39}}, "along [33-1]": {"carried_in_r²SCAN_by": "Al as an interstitial, or on a site beside an interstitial Mo atom", "activation_energy_eV": {"r²SCAN": 3.22, "PBEsol": 3.05, "RPBE": 3.0}}, "segregation_energy_eV_negative_if_bound": {"r²SCAN": -0.67, "PBEsol": -0.59, "RPBE": -0.58}, "easiest_top_over_the_lowest_state_in_the_perfect_crystal_eV": {"r²SCAN": 0.85, "PBEsol": 0.87, "RPBE": 0.81}, "easiest_direction_less_the_perfect_crystal_eV": {"r²SCAN": -2.93, "PBEsol": -2.81, "RPBE": -2.59}, "agreement": "The methods agree on the sign. In r²SCAN, PBEsol and RPBE the activation energy is lower along the boundary. They span 0.34 eV, or 12% of the largest.", "with_the_segregation_energy_counted": {"about": "That difference plus the segregation energy is the change in the activation energy of the flux of Al, while it's dilute and in equilibrium with the perfect crystal. A strongly bound one soon fills its sites, and then gains less.", "easiest_direction_less_the_perfect_crystal_eV": {"r²SCAN": -3.6, "PBEsol": -3.4, "RPBE": -3.17}, "agreement": "The methods agree on the sign. In r²SCAN, PBEsol and RPBE that flux has a lower activation energy along the boundary. They span 0.43 eV, or 12% of the largest."}, "log10_rates": {"about": "The common logarithm of (kT/h) exp(−E/kT), per second, with that activation energy as E. The prefactor is assumed, and entropies and correlation are left out, so it may be off by a few powers of ten.", "at_100_C": {"easiest direction": {"r²SCAN": -7.6, "PBEsol": -6.8, "RPBE": -5.9, "spread": 1.7}, "perfect crystal": {"r²SCAN": -47.2, "PBEsol": -44.8, "RPBE": -41.0, "spread": 6.2}}, "at_400_C": {"easiest direction": {"r²SCAN": 1.8, "PBEsol": 2.2, "RPBE": 2.7, "spread": 0.9}, "perfect crystal": {"r²SCAN": -20.2, "PBEsol": -18.8, "RPBE": -16.7, "spread": 3.5}}}}, "structures": {"of": "Al as an interstitial, or on a site beside an interstitial Mo atom, at the boundary, relaxed in r²SCAN", "cell_A": [[4.4559, 6.867, 0.0], [-4.4559, 6.867, 0.0], [0.0, 0.0, 28.1964]], "boundary_at_z_A": 14.1, "symbols": "Mo Mo Mo Mo Mo Mo Mo Mo Mo Mo Mo Mo Mo Mo Mo Mo Mo Mo Mo Mo Mo Mo Mo Mo Mo Mo Mo Mo Mo Mo Mo Mo Mo Mo Mo Mo Mo Mo Mo Mo Mo Mo Mo Mo Mo Mo Mo Mo Mo Mo Mo Mo Mo Mo Mo Mo Mo Mo Mo Mo Mo Mo Mo Mo Mo Mo Mo Mo Mo Mo Mo Mo Mo Mo Mo Mo Mo Mo Mo Mo Mo Mo Mo Mo Mo Mo Mo Mo Mo Mo Mo Mo Mo Mo Mo Mo Mo Mo Mo Mo Mo Mo Mo Mo Mo Mo Mo Mo Al", "lowest_form_A": [[1.11, 2.81, 0.49], [3.34, 4.98, 0.5], [1.11, 0.24, 1.03], [3.34, 2.45, 1.87], [3.34, 0.03, 26.59], [1.11, 4.84, 27.13], [3.34, 2.54, 27.31], [1.11, 9.68, 0.49], [3.34, 11.85, 0.5], [1.11, 7.11, 1.03], [3.34, 9.32, 1.87], [3.34, 6.89, 26.59], [1.11, 11.71, 27.13], [3.34, 9.41, 27.31], [1.12, 4.7, 2.19], [3.34, 6.81, 2.63], [1.11, 2.09, 3.31], [3.34, 4.3, 3.72], [1.11, 6.46, 4.21], [3.34, 1.75, 4.79], [1.11, 3.94, 5.26], [3.34, 6.11, 5.74], [1.11, 1.4, 6.29], [3.34, 3.57, 6.78], [1.12, 5.74, 7.28], [3.34, 1.04, 7.82], [1.12, 3.21, 8.32], [3.34, 5.38, 8.82], [1.11, 0.69, 9.34], [3.34, 2.84, 9.85], [1.12, 5.03, 10.3], [3.34, 0.33, 10.87], [1.11, 2.5, 11.38], [3.34, 4.66, 11.86], [1.24, 6.87, 12.37], [3.34, 1.95, 12.96], [1.14, 4.32, 13.22], [0.11, 6.54, 14.64], [1.08, 2.01, 14.64], [3.34, 6.6, 14.25], [1.15, 4.36, 16.05], [3.34, 1.97, 16.29], [0.98, 0.04, 16.9], [3.34, 4.73, 17.4], [1.1, 2.54, 17.88], [3.34, 0.38, 18.38], [1.12, 5.09, 18.96], [3.34, 2.9, 19.4], [1.11, 0.75, 19.92], [3.34, 5.44, 20.43], [1.12, 3.29, 20.95], [3.34, 1.11, 21.42], [1.11, 5.83, 21.99], [3.34, 3.65, 22.46], [1.12, 1.48, 22.97], [3.34, 6.18, 23.49], [1.11, 4.02, 24.02], [3.34, 1.82, 24.44], [1.11, 6.55, 25.06], [3.34, 4.42, 25.53], [1.11, 2.18, 25.94], [1.12, 11.57, 2.19], [3.34, 13.68, 2.62], [1.11, 8.95, 3.31], [3.34, 11.17, 3.72], [1.11, 13.32, 4.21], [3.34, 8.62, 4.78], [1.12, 10.8, 5.26], [3.34, 12.98, 5.74], [1.12, 8.26, 6.29], [3.34, 10.44, 6.78], [1.11, 12.61, 7.28], [3.34, 7.91, 7.81], [1.11, 10.08, 8.32], [3.34, 12.26, 8.81], [1.12, 7.55, 9.34], [3.34, 9.74, 9.86], [1.11, 11.9, 10.3], [3.34, 7.21, 10.86], [1.12, 9.36, 11.38], [3.34, 11.61, 11.83], [1.0, 13.74, 12.37], [3.34, 8.98, 12.94], [1.09, 11.19, 13.22], [3.34, 10.97, 14.64], [1.14, 8.88, 14.64], [2.11, 13.41, 14.65], [1.08, 11.22, 16.05], [3.34, 8.99, 16.28], [1.25, 6.91, 16.9], [3.34, 11.66, 17.41], [1.12, 9.41, 17.88], [3.34, 7.27, 18.41], [1.11, 11.95, 18.96], [3.34, 9.8, 19.39], [1.11, 7.62, 19.92], [3.34, 12.32, 20.43], [1.11, 10.16, 20.95], [3.34, 7.98, 21.43], [1.11, 12.69, 21.99], [3.34, 10.52, 22.46], [1.11, 8.35, 22.97], [3.34, 13.05, 23.49], [1.12, 10.89, 24.02], [3.34, 8.69, 24.44], [1.11, 13.42, 25.06], [3.34, 11.28, 25.53], [1.11, 9.04, 25.94], [3.34, 3.95, 14.63]], "top_of_the_easiest_route_A": [[1.11, 2.81, 0.49], [3.34, 4.98, 0.5], [1.11, 0.24, 1.03], [3.34, 2.45, 1.87], [3.34, 0.03, 26.59], [1.11, 4.84, 27.13], [3.34, 2.54, 27.31], [1.11, 9.68, 0.49], [3.34, 11.85, 0.5], [1.11, 7.11, 1.03], [3.34, 9.32, 1.87], [3.34, 6.89, 26.59], [1.11, 11.71, 27.13], [3.34, 9.41, 27.31], [1.14, 4.7, 2.19], [3.38, 6.8, 2.62], [1.15, 2.06, 3.3], [3.39, 4.28, 3.71], [1.17, 6.43, 4.2], [3.41, 1.71, 4.78], [1.19, 3.9, 5.25], [3.42, 6.06, 5.72], [1.21, 1.35, 6.28], [3.44, 3.52, 6.77], [1.22, 5.69, 7.26], [3.46, 0.97, 7.81], [1.24, 3.14, 8.3], [3.48, 5.3, 8.76], [1.27, 0.6, 9.32], [3.48, 2.76, 9.84], [1.27, 4.95, 10.25], [3.5, 0.23, 10.9], [1.25, 2.34, 11.37], [3.51, 4.58, 11.75], [1.6, 6.81, 12.2], [3.46, 1.97, 13.0], [1.22, 4.16, 13.13], [3.3, 4.11, 14.57], [1.05, 1.9, 14.62], [3.22, 6.66, 15.19], [0.98, 4.5, 15.96], [3.18, 2.26, 16.38], [0.86, 0.11, 16.93], [3.19, 4.82, 17.44], [0.96, 2.64, 17.88], [3.2, 0.47, 18.43], [0.98, 5.16, 18.94], [3.22, 2.98, 19.43], [0.99, 0.81, 19.94], [3.23, 5.51, 20.45], [1.01, 3.34, 20.95], [3.24, 1.16, 21.46], [1.02, 5.87, 21.99], [3.26, 3.7, 22.48], [1.04, 1.52, 22.98], [3.28, 6.22, 23.5], [1.06, 4.06, 24.02], [3.29, 1.85, 24.45], [1.08, 6.57, 25.07], [3.31, 4.44, 25.54], [1.09, 2.19, 25.94], [1.14, 11.56, 2.19], [3.37, 13.66, 2.62], [1.15, 8.93, 3.3], [3.39, 11.15, 3.72], [1.17, 13.3, 4.2], [3.41, 8.58, 4.77], [1.19, 10.76, 5.24], [3.42, 12.93, 5.73], [1.21, 8.22, 6.26], [3.44, 10.39, 6.77], [1.22, 12.55, 7.27], [3.46, 7.84, 7.79], [1.23, 10.01, 8.3], [3.47, 12.19, 8.78], [1.25, 7.49, 9.28], [3.49, 9.64, 9.84], [1.26, 11.83, 10.29], [3.57, 7.11, 10.8], [1.26, 9.26, 11.35], [3.48, 11.46, 11.76], [1.26, 13.64, 12.49], [3.41, 8.84, 13.05], [1.17, 11.11, 13.2], [3.27, 10.94, 14.6], [1.03, 8.76, 14.69], [2.78, 13.56, 15.51], [0.96, 11.3, 16.02], [3.21, 9.07, 16.33], [0.95, 6.97, 16.8], [3.19, 11.68, 17.48], [0.97, 9.47, 17.89], [3.17, 7.32, 18.39], [0.97, 12.01, 18.97], [3.21, 9.84, 19.42], [0.99, 7.66, 19.92], [3.23, 12.37, 20.46], [1.01, 10.2, 20.96], [3.24, 8.03, 21.45], [1.02, 12.74, 22.0], [3.26, 10.56, 22.48], [1.04, 8.39, 22.97], [3.28, 13.08, 23.5], [1.06, 10.92, 24.02], [3.29, 8.72, 24.45], [1.08, 13.44, 25.07], [3.31, 11.3, 25.54], [1.09, 9.06, 25.94], [-0.08, 6.34, 13.81]]}, "notes_on_the_results": {"doubts": ["For Al in place of Mo, with one Mo vacancy, at the boundary: in this narrow cell it can travel through its periodic image, by a closed row of displaced atoms or by leaving a part of itself behind, which is no lone defect's route. Such forms, and the hops whose proposed paths do so, were set aside. ", "For Al in place of Mo, with one Mo vacancy, at the boundary: at its highest point along [33-1] the two sides have sheared by 0.5 Å, which one defect couldn't do to a wide boundary, so that barrier may depend on the cell's width.", "For Al in place of Mo, with one Mo vacancy, at the boundary: its highest hop along [33-1] moves 3 atoms at once, by 6.3 Å in all, in a cell only 8.2 Å wide, so its barrier may depend on that width.", "For Al as an interstitial, or on a site beside an interstitial Mo atom, at the boundary: at its highest point along [33-1] the two sides have sheared by 0.8 Å, which one defect couldn't do to a wide boundary, so that barrier may depend on the cell's width.", "For Al as an interstitial, or on a site beside an interstitial Mo atom, at the boundary: its highest hop along [33-1] moves 4 atoms at once, by 9.2 Å in all, in a cell only 8.2 Å wide, so its barrier may depend on that width."]}, "run_times": ["search for forms and paths on the learned potential PET-MAD, 40 runs (107 to 129 atoms): 2 to 2,615 s each on 8 vCPUs (AMD EPYC, Intel Xeon).", "search for forms and paths on the learned potential PET-MAD, 4 runs (107 to 109 atoms): 63 to 3,231 s each on 16 vCPUs (AMD EPYC, Intel Xeon).", "force constants on the learned potential PET-MAD, from which DFT's optimiser starts, 23 runs (107 to 109 atoms): 22 to 138 s each on 8 vCPUs (AMD EPYC, Intel Xeon).", "r²SCAN relaxations of forms, paths and saddles in the DFT code, 36 runs (107 to 109 atoms): 12 to 470 s each on one H100.", "r²SCAN single point, with a search for lower electronic states, in the DFT code, 26 runs (107 to 128 atoms): 32 to 42 s each on one H100.", "PBEsol stresses of the perfect crystal, for its lattice, in the DFT code (1 atoms): 5 s on 16 vCPUs (AMD EPYC).", "PBEsol single point, with a search for lower electronic states, in the DFT code, 9 runs (107 to 109 atoms): 416 to 571 s each on 8 vCPUs (AMD EPYC 9755, Intel Xeon).", "RPBE stresses of the perfect crystal, for its lattice, in the DFT code (1 atoms): 4 s on 16 vCPUs (AMD EPYC).", "RPBE single point, with a search for lower electronic states, in the DFT code, 9 runs (107 to 109 atoms): 451 to 613 s each on 8 vCPUs (AMD EPYC, AMD EPYC 9755).", "r²SCAN single point, with a search for lower electronic states, in the DFT code (108 atoms): 41 s on one H200.", "r²SCAN relaxations of forms, paths and saddles in the DFT code, 17 runs (127 to 128 atoms): 147 to 1,316 s each on 8 vCPUs (AMD EPYC, AMD EPYC 9755, Intel Xeon).", "PBEsol single point, with a search for lower electronic states, in the DFT code, 3 runs (127 to 128 atoms): 22 to 31 s each on one H100.", "RPBE single point, with a search for lower electronic states, in the DFT code, 3 runs (127 to 128 atoms): 17 to 20 s each on one H100.", "r²SCAN single point, with a search for lower electronic states, in the DFT code (128 atoms): 265 s on 16 vCPUs (AMD EPYC).", "PBEsol single point, with a search for lower electronic states, in the DFT code (128 atoms): 143 s on 16 vCPUs (AMD EPYC).", "RPBE single point, with a search for lower electronic states, in the DFT code (128 atoms): 108 s on 16 vCPUs (AMD EPYC)."]}